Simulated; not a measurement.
{"formula": "Ag3CuF7", "space_group": "Cc", "property": "relaxed structure and formation energy", "method": {"name": "r²SCAN+U (U = 3 eV on Cu)", "program": "dft", "known_error": "On oxides, oxysalts and halides of mono- and divalent Cu in our tests, each left out of the fit of its elements' energies, it missed measured formation enthalpies by 0.02 eV per atom on average. Its competing phases and elements may have used any of our builds. Put on one zero, their energies agreed within 0.13 meV per atom in nine of ten, but about one magnetic run in fifty ended in another state."}, "notes": ["The hull is built from a list of measured and predicted phases of these elements, in the same method. Most of those were relaxed by a learned potential and then loosely by DFT, which in a few left the potential's cell as it was.", "The energies of the metals with a U, and of O₂, F₂ and Cl₂, each have a shift that is fitted to measured formation enthalpies.", "A label such as Ag1 counts that element's sites, in the structure's order.", "The formation energy is relative to fcc Ag, Cu's fitted energy and F₂'s fitted energy.", "r²SCAN+U can choose the wrong magnetic order, or give one to a crystal that really has none.", "Where Cu is beyond divalent, the gap and the moments can be false: r²SCAN with a U gave both to LaCuO₃, whose films are paramagnetic metals (Wang et al., arXiv:2504.07369, 2025).", "With a U, an order of the d orbitals can distort a crystal far more than it really does."], "caution": "Some of these results are doubtful; see the notes after them.", "values": {"formation_energy_eV_per_atom": -1.418, "energy_above_hull_meV_per_atom": 45, "band_gap_eV": 0.36, "gap_is_direct": true, "least_direct_gap_eV": 0.36, "density_g_per_cm3": 5.72, "volume_Å3_per_atom": 13.73, "magnetic_order": "ferrimagnetic", "kind_of_order_is_decided_in_this_method": false, "net_moment_μB_per_formula_unit": 0.0, "dimensions_of_bonding": 3, "is_polar": true, "nearest_neighbours_Å": {"Cu–F": 1.9, "Ag–F": 2.07}, "neighbours": {"Ag1": "7 F at 2.19 to 2.70 Å", "Ag2": "7 F (4 at 2.07 to 2.20 and 3 at 2.63 to 2.76 Å)", "Ag3": "5 F (4 at 2.07 to 2.15 and 1 at 2.46 Å) [distorted AgF₅ square pyramid]", "Cu": "6 F (4 at 1.90 to 1.93 and 2 at 2.31 to 2.54 Å) [CuF₆ octahedron, uneven bonds, angles 76 to 104°; 1 more F at 2.97 Å]", "F1": "3 Ag (1 at 2.07, 1 at 2.19 and 1 at 2.46 Å, the nearest two 133° apart)", "F2": "3 Ag (1 at 2.14, 1 at 2.18 and 1 at 2.31 Å) and 1 Cu at 2.54 Å", "F3 and F6": "1 Cu at 1.91 to 1.93 Å and 3 Ag (1 at 2.13 to 2.15 and 2 at 2.63 to 2.76 Å)", "F4": "1 Cu at 1.90 Å and 2 Ag at 2.16 and 2.44 Å", "F5": "1 Cu at 1.91 Å and 2 Ag at 2.20 and 2.40 Å", "F7": "3 Ag (1 at 2.07, 1 at 2.47 and 1 at 2.63 Å) and 1 Cu at 2.31 Å"}, "shortest_distances_of_other_pairs_Å": {"Ag–Ag": 3.33, "Ag–Cu": 3.39}, "lowest_mixture_of_other_formulas": [{"formula": "AgF2", "space_group": "Pbca", "share_of_atoms": 0.545, "formation_energy_eV_per_atom": -1.342, "structure_is_from": "the Materials Project"}, {"formula": "Ag2CuF4", "space_group": "P2_1/c", "share_of_atoms": 0.318, "formation_energy_eV_per_atom": -1.491, "structure_is_from": "our own calculations"}, {"formula": "CuF2", "space_group": "P2_1/c", "share_of_atoms": 0.136, "formation_energy_eV_per_atom": -1.878, "structure_is_from": "the Materials Project"}], "energy_above_that_mixture_meV_per_atom": 45}, "structure": {"cell": {"a": 8.163, "b": 7.231, "c": 10.27, "beta": 94.67}, "sites": [["Ag", "4a", 0, 0.0298, 0], ["Ag", "4a", 0.0048, 0.4306, 0.4966], ["Ag", "4a", 0.248, 0.2639, 0.2556], ["Cu", "4a", 0.2476, 0.2337, 0.7472], ["F", "4a", 0.0266, 0.309, 0.0808], ["F", "4a", 0.0335, 0.2092, 0.3557], ["F", "4a", 0.2278, 0.4649, 0.8384], ["F", "4a", 0.246, 0.3745, 0.5905], ["F", "4a", 0.2532, 0.0938, 0.9049], ["F", "4a", 0.2641, 0.0013, 0.1636], ["F", "4a", 0.4736, 0.3134, 0.1827]], "relaxed_in": "r²SCAN+U (U = 3 eV on Cu)", "before_relaxation": {"source": "a calculated one from the Alexandria database", "space_group": "Cm", "cell": {"a": 8.101, "b": 7.388, "c": 6.151, "beta": 119.27}, "sites": [["Ag", "2a", 0, 0, 0], ["Ag", "4b", 0.0254, 0.2787, 0.5055], ["Cu", "2a", 0.495, 0, 0.978], ["F", "2a", 0.2879, 0, 0.0655], ["F", "2a", 0.6797, 0, 0.8186], ["F", "2a", 0.9752, 0, 0.3885], ["F", "4b", 0.1165, 0.3109, 0.2226], ["F", "4b", 0.383, 0.1981, 0.7366]]}}, "notes_on_the_results": {"notes": ["A learned potential took the first steps in at least one of the crystal's relaxations, and DFT finished the one that gave this structure. No distortion of lower symmetry was looked for, except any that an order of spins or orbitals brings, so the crystal may be unstable against one.", "The crystal's relaxation began in space group Cm with 11 atoms in the primitive cell, and didn't keep that symmetry.", "Another structure of this formula, one from Alexandria in space group Cm, lies 11 meV per atom above the crystal.", "The magnetic order is undecided, since the orders that were compared may have ended in different structures or states. Its opposed Ag and Cu moments are equal, as in an antiferromagnet, and it counts as ferrimagnetic only because the cell that was calculated lacks the symmetry that relates their sites in the structure that is given.", "Against the structure on which the magnetic orders were first compared, the lowest one's relaxation strains the crystal by up to 5.3% and shifts atoms by up to 0.70 Å.", "Occupations of the d shells' natural orbitals, out of 1 for each spin, with U = 3 eV on Cu: Cu, majority 1.00, 0.99 × 2, 0.98 × 2 and minority 1.00 × 2, 0.99 × 2, 0.23.", "The electrons with a U may settle in several states, and this is the lowest that a search found in this cell. The orbitals with a U have less symmetry than the starting structure, and the atoms were free to follow.", "The band gap is direct, at the zone-boundary point k = (1, 0, 0). The conduction bands are as low at the zone-boundary point k = (1, 0, −0.5), to within 0.01 eV. Here k is in the reciprocal axes of the conventional cell.", "The crystal has moments on Ag, which has no U, and in our tests on such compounds the gap in r²SCAN+U was typically a third of HSE06's."]}, "run_times": {"relaxation_and_ground_state": ["The learned potential PET-MAD, first guess at the structure, which DFT may not use (11 atoms): 11 s on 4 vCPUs (Intel Xeon).", "r²SCAN+U single point, 11 runs (11 atoms): from 12 s (36 k-points, spin-polarised, light settings) to 38 s (120 k-points, spin-polarised, light settings) on 4 vCPUs (AMD EPYC), summing to 4.1 min.", "r²SCAN+U single point, 94 runs (spin-polarised): from 12 s (22 atoms, 96 k-points, light settings) to 13 min (44 atoms, 72 k-points) on 16 vCPUs, summing to 2.3 h.", "r²SCAN+U search for the lowest filling of the orbitals, 4 runs (spin-polarised, light settings): from 14 s (11 atoms, 16 k-points) to 99 s (44 atoms, 4 k-points) on 4 vCPUs (AMD EPYC), summing to 4.2 min.", "r²SCAN+U search for the lowest filling of the orbitals (44 atoms, 4 k-points, spin-polarised, light settings): 27 s on 16 vCPUs (Intel Xeon).", "r²SCAN+U relaxation, 20 runs (spin-polarised): from 13 s (11 atoms, 120 k-points, 2 steps) to 10 min (44 atoms, 40 k-points, 17 steps) on 16 vCPUs, summing to 45 min.", "r²SCAN+U single point, 2 runs (11 atoms, 120 k-points, spin-polarised, light settings): 46 to 54 s each on 4 vCPUs (AMD EPYC).", "r²SCAN+U single point, 7 runs (spin-polarised, light settings): from 20 s (11 atoms, 175 k-points) to 40 s (11 atoms, 180 k-points) on 16 vCPUs (AMD EPYC), summing to 3.7 min.", "r²SCAN+U single point with band energies, 2 runs (22 atoms, 147 k-points, spin-polarised): 55 s (bands at 17 k-points) and 3.2 min (bands at 235 k-points) on 16 vCPUs (Intel Xeon).", "Together these used 52 vCPU-hours."]}}